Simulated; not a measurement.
{"step": "(MeCp)* + O* → cyclo[C(CH2)CHCHCHCH]* + OH*", "abbreviations": {"MeCp": "methylcyclopentadienyl, C6H7"}, "face": "Ir(111)", "about": "Part of a network of reactions for the thermal atomic layer deposition of Ir on itself. The slab was cut from the crystal at rev-vdW-DF2's lattice (a = 3.859 Å), and is 11.1 Å thick, with its lowest 67% of atoms held. In rev-vdW-DF2's tests of this slab with Cl, CO and an adatom, a finer k-mesh than the energies' moved an energy of adsorption by up to 0.02 eV (1.0%), a wider cell (where the site was the same) by 0.05 eV (2.3%), and more held layers by 0.06 eV (2.9%), where the percentages are of those energies' mean size.", "method": "Plane-wave PAW DFT in our DFT code. rev-vdW-DF2 made the structures and vibrations, from starts that learned potentials proposed, and r²SCAN+rVV10, optB88-vdW and RPBE are single points on those structures. optB88-vdW is close kin to rev-vdW-DF2, so their agreement shows little, and RPBE has no dispersion, so it binds large fragments too weakly. A star marks what is adsorbed. Each fragment is alone in its cell on a clean face, where a film that grows is crowded and rough. Energies are electronic, with no zero-point energy unless they say so. The slab is Ir96, with its lowest 64 atoms held, in a cell of 1.03 nm² by 27.5 Å, with a dipole correction. Its k-mesh is 2×2 shifted for structures and 3×3 shifted for energies, which are extrapolated from a Gaussian smearing of 0.2 eV. Each energy had a search for lower electronic states. rev-vdW-DF2's also tested for a magnet, and the other methods have spin only where it found one. Wavenumbers are with the slab held still, so by the reduced mass the stretch of a bond to one of its atoms is too low, by up to about half where that atom is much the lighter. Reactants and products are each at their lowest found, and apart, from runs that aren't among those timed here. Atoms count as bonded within 1.22 times the sum of their covalent radii plus 0.1 Å, and hollows of different stacking aren't told apart.", "search": "The learned potential PET-MAD began 18 scans and 40 guesses with the bonds half made, and refined the lowest, which it also tried at 24 other places. Another learned potential climbed from 32 copies of the lowest tops. DFT tried 3 of the lowest paths, and a lower one may exist. Moves between sites and conformers are taken to be faster than the step. One calculator jumped between all these structures, which is the likely cause of any warning on its trajectory's energy.", "known_errors": ["Against 15 barriers of small molecules on Ru, Rh, Ir and NiAl, derived from measurements (three are those of functionals that match molecular beams, one of them RPBE), the mean absolute error was 0.41 eV (46% of the mean size) in rev-vdW-DF2, 0.50 (55%) in r²SCAN+rVV10, 0.35 (39%) in optB88-vdW and 0.16 (18%) in RPBE. On average rev-vdW-DF2 put the 7 from the gas 0.56 eV (77%) too low, the 5 splittings on the surface 0.29 eV (31%) too low and the 3 recombinations 0.28 eV (22%) too high. In rev-vdW-DF2, 29 differences between them of over 0.2 eV (0.87 on average) were 58% off, and 86% had the right sign. So rev-vdW-DF2 missed our pass mark (0.2 eV and 25%, with differences under 50% off and 85% right in sign). RPBE met it. Trends between faces are barely tested. No measured case had a halogen, a precursor or a large ligand, or was on Mo or a silicide.", "A random 162 steps were searched again on PET-MAD alone, about three times as hard and from another seed. In rev-vdW-DF2 its top was over 0.1 eV lower (about 14% of a typical barrier) in 24, and that much higher in 11. Only 10 of the lower ones were converged saddles that lead to the products, and those were at most 0.5 eV lower.", "As a test of the program alone, VASP made r²SCAN+rVV10 single points on the same structures for 1099 steps of smaller fragments without spin. Its barriers differed from our DFT code's by a mean 0.004 eV (0.6% of their mean size), and by at most 0.03."], "outcome": "The top is a saddle that was converged on DFT's forces, with a negative curvature along its mode. DFT relaxations from its two sides gave the structures before and after it. Those could stop at 0.05 eV/Å, so either may be a shelf and no true minimum.", "top_above_the_reactants_eV": {"rev-vdW-DF2": 1.1, "r²SCAN+rVV10": 1.15, "optB88-vdW": 1.11, "RPBE": 1.13, "range": "0.05 eV, 4% of their mean size (0.05 eV without RPBE)"}, "reaction_energy_eV": {"rev-vdW-DF2": -0.23, "r²SCAN+rVV10": -0.33, "optB88-vdW": -0.18, "RPBE": -0.12, "range": "0.21 eV, 98% of their mean size (0.15 eV without RPBE)", "signs": "agree"}, "rates": {"about": "By transition-state theory, at kT/h over the highest in free energy of the top and the two sides, with no tunnelling, diffusion or count of equivalent paths. Where two fragments meet, a constant is per site, and is to be multiplied by both coverages. The adsorbate's atoms vibrate harmonically on a rigid slab, with imaginary modes and those under 50 cm⁻¹ raised to that, which understates the entropy of what is loosely bound.", "°C": [200, 300, 400], "forward": {"rev-vdW-DF2_zero_point_change_to_the_top_eV": -0.15, "rev-vdW-DF2_prefactor_over_the_top_at_300_°C_per_s": "4.9e+12", "log10_rate_constant_per_s": {"rev-vdW-DF2": [2.5, 4.3, 5.6], "r²SCAN+rVV10": [2.0, 3.9, 5.2], "optB88-vdW": [2.4, 4.3, 5.5], "RPBE": [2.2, 4.0, 5.4], "range": [0.5, 0.4, 0.4], "range_without_RPBE": [0.5, 0.4, 0.4]}}, "backward": {"rev-vdW-DF2_zero_point_change_to_the_top_eV": -0.14, "rev-vdW-DF2_prefactor_over_the_top_at_300_°C_per_s": "4.7e+12", "log10_rate_constant_per_s": {"rev-vdW-DF2": [-0.1, 2.1, 3.7], "r²SCAN+rVV10": [-1.6, 0.9, 2.7], "optB88-vdW": [0.4, 2.5, 4.1], "RPBE": [0.8, 2.9, 4.4], "range": [2.4, 2.0, 1.7], "range_without_RPBE": [2.0, 1.6, 1.4]}}}, "in_rev-vdW-DF2": {"apart": {"(MeCp)*": "C to 1 Ir (×5)", "O*": "O to 3 Ir", "cyclo[C(CH2)CHCHCHCH]*": "C to 1 Ir (×5)", "OH*": "O to 2 Ir"}, "along_the_path": {"before": {"eV_against_the_top_on_the_structures_mesh": -0.96, "parting_C1–H4_Å": 1.09, "forming_H4–O14_Å": 2.1, "bonded": "C to 1 Ir (×5); O to 3 Ir"}, "top": {"eV_against_the_top_on_the_structures_mesh": 0.0, "parting_C1–H4_Å": 1.46, "forming_H4–O14_Å": 1.13, "bonded": "C to 1 Ir (×4); O to 3 Ir"}, "after": {"eV_against_the_top_on_the_structures_mesh": -0.03, "parting_C1–H4_Å": 1.73, "forming_H4–O14_Å": 1.03, "bonded": "C to 1 Ir (×4); O to 3 Ir"}}, "at_the_top": {"bonds_to_the_slab_Å": {"C6–Ir(s)": [2.2], "C8–Ir(s)": [2.22], "C10–Ir(s)": [2.12], "C12–Ir(s)": [2.18], "O14–Ir(s)": [2.11, 2.14, 2.19]}, "own_bonds_Å": {"C1–C5": 1.39, "C5–C6": 1.47, "C6–C8": 1.44, "C8–C10": 1.49, "C5–C12": 1.47, "C10–C12": 1.52}, "bader_charge_e": -0.68, "bader_charges_e": {"C1": -0.15, "C5": -0.01, "C6": -0.09, "C8": -0.09, "C10": -0.08, "C12": -0.1, "O14": -0.94}, "work_function_eV": {"clean": 5.75, "with_it": 4.55}, "d_band_centre_of_the_bonded_atoms_when_clean_eV": -2.13, "largest_move_of_a_slab_atom_Å": 0.21, "wavenumbers_cm-1": "728i 112 142 165 264 289 312 332 385 423 446 572 609 629 635 673 739 843 867 881 904 909 927 929 958 986 1033 1101 1173 1204 1219 1263 1290 1307 1398 1562 2991 3015 3038 3042 3092 3106", "structure_Å": "C1 0.00 0.00 3.45; H2 0.59 0.80 3.90; H3 -0.92 -0.29 3.97; H4 -0.62 0.80 2.40; C5 0.65 -0.96 2.69; C6 0.14 -2.29 2.36; H7 -0.81 -2.65 2.78; C8 1.29 -3.14 2.14; H9 1.31 -4.19 2.44; C10 2.52 -2.32 2.07; H11 3.36 -2.61 2.73; C12 2.03 -0.88 2.18; H13 2.70 -0.16 2.66; O14 -0.99 1.27 1.44; Ir(s) 0.29 -2.70 0.20; Ir(s) 3.10 -2.66 0.07; Ir(s) 1.75 -0.31 0.10; Ir(s) 0.37 2.08 0.03; Ir(s) -1.06 -0.31 -0.01; Ir(s) -2.45 2.09 0.02"}}, "run_times": ["a search for a fragment's poses with the learned potential PET-MAD (109 atoms): 291 s on 16 vCPUs (AMD EPYC).", "a search for a step's saddles with the learned potential PET-MAD (110 atoms): 1,474 s on 16 vCPUs (AMD EPYC).", "rev-vdW-DF2 search for a saddle and its ends in our DFT code, with the learned potential PET-MAD choosing the steps (110 atoms): 853 s on 16 vCPUs (AMD EPYC).", "rev-vdW-DF2 relaxation of a slab in our DFT code (96 atoms): 58 s on 16 vCPUs (AMD EPYC).", "rev-vdW-DF2 single point on a slab in our DFT code, with a search for lower electronic states, 3 runs (96 to 110 atoms): 30 to 457 s each on 16 vCPUs (AMD EPYC).", "r²SCAN+rVV10 single point on a slab in our DFT code, with a search for lower electronic states, 2 runs (96 to 110 atoms): 206 to 215 s each on 16 vCPUs (AMD EPYC).", "optB88-vdW single point on a slab in our DFT code, with a search for lower electronic states, 2 runs (96 to 110 atoms): 52 to 82 s each on 16 vCPUs (AMD EPYC).", "RPBE single point on a slab in our DFT code, with a search for lower electronic states, 2 runs (96 to 110 atoms): 39 to 56 s each on 16 vCPUs (AMD EPYC).", "searches for saddles and their ends with a learned potential, and not DFT (110 atoms): 16 s on one shared H100.", "rev-vdW-DF2 force constants of an adsorbate by finite differences in our DFT code, 3 runs (110 atoms): 517 to 1,012 s each on 16 vCPUs (AMD EPYC)."]}